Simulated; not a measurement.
{"formula": "Ba2PtSnO6", "space_group": "R-3m", "property": "orbital make-up of the electronic states", "method": {"name": "r²SCAN, with Löwdin's projections of the states", "program": "our DFT code", "known_error": "In our tests on 61 crystals, our DFT code and VASP agreed within 0.05 eV on a centre and 1 point on a share nine times in ten, but another choice of orbitals often changes a share by 10 to 60% of itself, and typically moves a centre by 0.1 eV, or by 0.3 for an early metal's d and 0.7 for a metal's p."}, "notes": ["Our DFT code projects the states on free atoms' orbitals, made orthogonal by Löwdin's method, and our own script averages over energy, so counts and shares are approximate.", "A shell's centre is the mean energy of the middle 80% of its filled states, over all its element's atoms, and its marks are the means around their 10% and 90% points. Its count includes its share of the bonds, so a formally empty shell has one too.", "What a shell has below the lowest energy that is counted, as in the 2s bands of N, O and F, is left out, so its count can be short.", "Energies are from the valence-band top, and states are counted down to −12 eV, or −17 for Ba 5p and Sn 5s. A shell may have gaps between its marks, so its centre is a mean and needn't be a level. Weight in a distant band can pull a mark far out, and the centre too.", "The shares of the highest filled and the lowest empty state are means over any states that are degenerate with them. Those within 0.3 eV can differ, since a flatter band nearby can outweigh that state.", "The rest of the states lies in shells that aren't named, such as most elements' outer s, or in no orbital, as between the atoms. Most metals' empty p shells aren't projected on, so their neighbours' counts and shares take in part of that weight.", "The empty d shell of Ba is projected on for the shares, and not for the counts.", "The d shell of Ba is wide enough to take in part of the neighbours' states, so its weight in the filled states can be too high.", "These states are calculated without spin–orbit coupling, which would split Ba 5p, Pt 5d and Sn 5p.", "The remaining notes are on the crystal's structure and ground state.", "In our tests on compounds of Rh, Ir, Pd, Pt or Au with oxygen or a halogen, the gap in r²SCAN was typically 30 to 50% narrower than HSE06's, which may itself be too wide."], "values": {"filled_shells": {"Ba 5p": {"electrons_per_atom": 5.9, "centre_eV": -11.46, "lower_mark_eV": -11.7, "upper_mark_eV": -10.7}, "Pt 5d": {"electrons_per_atom": 7.6, "centre_eV": -3.62, "lower_mark_eV": -6.3, "upper_mark_eV": -0.3}, "Sn 5s": {"electrons_per_atom": 0.6, "centre_eV": -7.14, "lower_mark_eV": -8.1, "upper_mark_eV": -2.5}, "Sn 5p": {"electrons_per_atom": 0.9, "centre_eV": -4.65, "lower_mark_eV": -7.5, "upper_mark_eV": -1.6}, "O 2p": {"electrons_per_atom": 5.1, "centre_eV": -2.82, "lower_mark_eV": -6.0, "upper_mark_eV": -0.9}}, "shares_within_0.3_eV_of_the_valence_band_top_percent": {"O 2p": 54, "Pt 5d": 40, "Ba 5d": 3, "the rest": 2}, "shares_within_0.3_eV_of_the_conduction_band_bottom_percent": {"Pt 5d": 41, "O 2p": 30, "Sn 5s": 12, "Sn 5p": 2, "Ba 5d": 1, "the rest": 14}, "shares_of_the_highest_filled_state_percent": {"O 2p": 57, "Pt 5d": 39, "Ba 5d": 2, "the rest": 2}, "shares_of_the_lowest_empty_state_percent": {"Pt 5d": 41, "O 2p": 28, "Sn 5s": 13, "Sn 5p": 2, "Ba 5d": 1, "the rest": 14}}, "structure": {"cell": {"a": 5.838, "c": 29.654}, "sites": [["Ba", "6c", 0, 0, 0.1282], ["Ba", "6c", 0, 0, 0.2862], ["Pt", "3a", 0, 0, 0], ["Pt", "3b", 0, 0, 0.5], ["Sn", "6c", 0, 0, 0.4071], ["O", "18h", 0.1526, 0.8474, 0.4555], ["O", "18h", 0.1606, 0.8394, 0.0402]], "relaxed_in": "r²SCAN", "starting_structure": "a calculated one from the Alexandria database"}, "ground_state": {"method": "r²SCAN", "program": "our DFT code", "energy_above_hull_meV_per_atom": 64, "magnetic_order": "none"}, "notes_on_the_results": {"notes": ["The highest energy at which Ba 5p holds most of the states is −11.18 eV, and the next band begins 2.80 eV above that."]}, "run_times": {"this_property": ["Our DFT code, r²SCAN single point with density of states, 2 runs (20 atoms, 5×5×5 k-mesh, 11×11×11 k-mesh for the density of states): 33 to 40 s each on 16 vCPUs (AMD EPYC).", "Of these, the runs added for the analysis of the shells (methods run: r²SCAN) used 11 vCPU-minutes.", "Of these, the runs added for the analysis of the band edges (methods run: r²SCAN) used 8.8 vCPU-minutes.", "A calculation may also rest on runs that weren't added for it."]}}